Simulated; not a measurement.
{"formula": "Fe2TiSi", "space_group": "Fm-3m", "property": "point defect", "of": {"defect": "N on Si's site"}, "method": {"name": "HSE06 supercell at one k-point, with the atoms held where r²SCAN left them after a search in PBEsol, and corrected for its size", "program": "VASP 6.6.1, with our DFT code for the band gap and the permittivities, and pydefect 0.10.1 for the correction", "known_error": "Twenty donors' levels were 0.13 eV from measured ones on average, but the eight deeper than 0.1 eV were 0.3 off and the worst 1.2."}, "notes": ["Charges from +1 to −1 were calculated, in a supercell of 64 atoms whose images lie 9.8 Å apart. There, at one mean-value k-point, away from Γ, VASP relaxed nine defect structures with PBEsol, and then, with r²SCAN, the best at each charge that the defect held. A relaxation stops, often at its first step in the second functional, once it is predicted to gain under 4 meV more in the first or 8 meV in the second, and that gain is counted. One that runs out of steps may have up to 50 meV left. The size correction (after Kumagai and Oba) uses a static permittivity of 49.", "Only the nearest neighbours are listed, so longer bonds may be left out.", "HSE06 may make the gap of a non-magnetic compound of Fe far too wide, as it does pyrite's by over 1 eV, so levels may lie nearer one edge or both than is given.", "The remaining notes are on the crystal's structure and ground state.", "In an intermetallic compound, boride, carbide or silicide of a transition metal, the gap in r²SCAN can be too wide as well as too narrow."], "caution": "Some of these results are doubtful; see the notes after them.", "structure": {"cell": {"a": 5.644}, "sites": [["Fe", "8c", 0.25, 0.25, 0.25], ["Ti", "4a", 0, 0, 0], ["Si", "4b", 0.5, 0.5, 0.5]], "relaxed_in": "r²SCAN", "starting_structure": "a calculated one from the Materials Cloud three-dimensional crystals database, as copied in the data set Massive Atomic Diversity"}, "values": {"host_band_gap_eV": 1.93}, "ground_state": {"method": "r²SCAN", "program": "our DFT code", "energy_above_hull_meV_per_atom": 0, "magnetic_order": "none"}, "notes_on_the_results": {"notes": ["VASP then ran HSE06 on two of the defect's structures and on the perfect cell, with the atoms held. Those are the states that were stable in r²SCAN or might become so, and the hybrid hasn't tested any other charge. The valence-band top is the perfect cell's highest level, moved by r²SCAN's step from its k-point to the true top, and the gap of 1.9 eV is HSE06's by our DFT code.", "In a hybrid, at least one of this crystal's defects came out stable throughout the gap with its spin spread over many atoms. So the host's own atoms probably take moments in any cell that has spin, which then lies far too low beside those that were run without it. No charge or level here is settled.", "As the Fermi level rises through the gap, the defect's charge seems to go from +1 to −1. (+1/−1) isn't settled: at a charge of 0, not every starting structure settled in the search for a distortion that traps its hole. Whatever that state's energy, the charges +1 and −1 cross 0.46 eV above the valence-band top and 1.47 eV below the conduction-band bottom, so the acceptor level is at least that deep. The charge of +1 may not be stable at all, since the state at a charge of 0 may lie lower.", "Counting from the valence-band top, the study from r²SCAN's energies, in the same gap, has (+1/−1) unsettled at 0.65 eV.", "At a charge of +1, it has 4 Fe at 1.92 Å and 5 Ti at 2.08 to 2.98 Å, where Si had 8 Fe at 2.44 Å and 6 Ti at 2.82 Å (of which 4 Fe are now 3.18 Å away and 1 Ti is now 3.74 Å away), and lies 1.0 Å off the site. At a charge of −1, it has 1 Ti at 1.89 Å and 4 Fe at 1.94 Å, where Si had 8 Fe at 2.44 Å and 6 Ti at 2.82 Å (of which 4 Fe are now 3.30 Å away and 5 Ti are now 3.04 to 3.91 Å away), and lies 1.2 Å off the site.", "At a charge of +1, HSE06 leaves a force of 0.9 eV/Å, net of any in the perfect cell, on an atom, so that state might gain up to some tenths of an eV by relaxing.", "This method has missed carriers that trap themselves on low-spin Co in its oxides, so it may miss one on Fe here, and a level near a band edge may in truth be deeper. Not every starting structure settled in the search for a distortion that traps a hole at a charge of −1, so a lower state at a charge of 0 may have been missed."]}, "run_times": {"this_property": ["Our DFT code, r²SCAN single point (4 atoms, 6×6×6 k-mesh): 4 s on 4 vCPUs (AMD EPYC).", "Our DFT code, HSE06 single point with band energies (4 atoms, 7×7×7 k-mesh, bands at 1 k-point): 14 s on 16 vCPUs (AMD EPYC).", "Our DFT code, r²SCAN single point with band energies (4 atoms, 432 k-points, bands at 4 k-points): 4 s on 4 vCPUs (AMD EPYC).", "Our DFT code, r²SCAN DFPT Γ-point phonons, permittivity and Born charges with their ground state (4 atoms, 8×8×8 k-mesh, further k-points of its own for the field's response): 17 s on 4 vCPUs (AMD EPYC).", "pydefect, finite-size charge corrections, 34 runs: 2 to 3 s each on 4 vCPUs, summing to 73 s.", "Its runs, timed or not, include those on the perfect crystal, and the semilocal search for the defect's structures."]}}